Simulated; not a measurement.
{"formula": "GeOF2", "space_group": "Pnna", "property": "Bader charges", "method": {"name": "r²SCAN+rVV10, with Bader's analysis of the density", "program": "our DFT code", "known_error": "In our tests on over 100 crystals, our DFT code's and VASP's mean charges of an element differed by 0.01 e in the median, and by about 0.3 e at most, in perchlorates, where our DFT code's match a calculation with all the electrons."}, "notes": ["A Bader charge is not an oxidation state: in a salt it's usually smaller, and in an alloy it also counts how the atoms share the space.", "Our own script averages the atoms' charges, and gives any maximum of the density on a bond between two like atoms of a non-metal or metalloid to those atoms.", "The remaining notes are on the crystal's structure and ground state.", "The gap of a halide in r²SCAN+rVV10 is typically 25 to 35% too narrow, by our tests."], "caution": "The crystal's structure or ground state is in some doubt; see the notes after the results.", "structure": {"cell": {"a": 4.256, "b": 4.55, "c": 11.732}, "sites": [["Ge", "4c", 0.25, 0, 0.1655], ["O", "4d", 0.0433, 0.25, 0.25], ["F", "8e", -0.0048, 0.6994, 0.4148]], "relaxed_in": "r²SCAN+rVV10", "starting_structure": "a calculated one from the Alexandria database"}, "values": {"mean_charges_e": {"Ge": 2.62, "O": -1.24, "F": -0.69}, "mean_basin_volumes_Å3": {"Ge": 7.7, "O": 16.5, "F": 16.3}}, "ground_state": {"method": "r²SCAN+rVV10", "program": "our DFT code", "energy_above_hull_meV_per_atom": 91, "magnetic_order": "none"}, "notes_on_the_results": {"notes": ["The remaining notes are on the crystal's structure and ground state.", "Another structure of this formula, one from our own calculations in space group P2_1/c, whose strongest bonds, judged by their lengths, form layers, lies 82 meV per atom below the crystal."]}, "run_times": {"this_property": ["Our DFT code, r²SCAN+rVV10 single point with Bader charges (16 atoms, 160 k-points): 26 s on 4 vCPUs (AMD EPYC)."]}}